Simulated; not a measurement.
{"material": "amorphous Ta₄₅W₃₅Ti₂₀ oxide", "nominal_atomic_percent": {"O": 72.03, "Ta": 12.59, "Ti": 5.59, "W": 9.79}, "how_its_cells_were_made": "The learned potential PET-MAD-S 1.6 cooled 6 melts of about 101 atoms (starting temperature 4300 to 4500 K) at 95 to 99 K/ps, with its pressure corrected to DFT's, to 45% of their starting temperature, and then to 300 K in a few ps. VASP, in r²SCAN+rVV10 without spin, then relaxed each glass's atoms and volume at 0 K. Springs kept the hot anions from pairing. So fast a quench leaves more disorder than a real glass has, and the composition may really crystallise or unmix.", "cell": "Number 3 of 6. One cell's values scatter about the glass's.", "atoms_in_the_cell": {"O": 72, "Ta": 12, "Ti": 6, "W": 10}, "structure": {"method": "A learned potential's quench, last relaxed in r²SCAN+rVV10 by our DFT code.", "cubic_cell_side_angstrom": 11.217, "positions_angstrom": {"O": [[10.19, 3.53, 6.58], [4.18, 6.85, 4.01], [3.87, 7.08, 0.87], [6.47, 0.15, 5.16], [4.47, 10.26, 8.32], [6.08, 8.82, 4.46], [4.18, 8.33, 6.03], [4.8, 1.61, 9.98], [1.83, 10.72, 9.22], [7.42, 1.37, 7.39], [7.57, 9.27, 2.32], [3.11, 5.24, 10.43], [5.92, 6.33, 6.01], [3.34, 4.75, 2.51], [0.8, 9.7, 0.49], [5.46, 3.29, 8.04], [4.07, 1.2, 6.54], [3.48, 2.53, 4.55], [0.97, 7.28, 0.13], [3.89, 6.3, 7.83], [2.12, 1.97, 2.11], [7.39, 5.98, 0.64], [7.2, 6.73, 8.36], [9.49, 5.26, 9.95], [10.91, 0.35, 7.61], [3.19, 8.94, 10.47], [8.1, 3.87, 8.48], [0.8, 5.2, 8.27], [10.49, 2.23, 0.97], [0.17, 5.61, 4.54], [8.38, 10.0, 9.86], [6.72, 0.34, 0.57], [9.52, 8.57, 0.67], [9.11, 0.04, 1.13], [1.42, 3.61, 5.95], [8.23, 6.99, 3.48], [7.93, 2.51, 10.71], [4.27, 2.98, 0.71], [1.18, 4.49, 0.81], [2.21, 6.62, 5.79], [5.96, 4.38, 10.26], [9.24, 4.26, 3.99], [11.05, 8.91, 9.09], [2.04, 1.64, 7.78], [7.6, 4.48, 6.06], [4.09, 10.84, 0.71], [6.15, 2.68, 5.34], [10.68, 2.92, 9.05], [10.05, 6.16, 1.71], [2.24, 8.78, 4.15], [8.77, 10.1, 4.55], [8.06, 7.94, 5.93], [2.36, 10.09, 6.56], [8.73, 1.83, 5.17], [8.65, 10.29, 7.18], [1.66, 2.06, 10.51], [1.9, 7.44, 9.09], [1.42, 6.83, 2.51], [6.81, 4.57, 3.12], [10.83, 8.35, 3.16], [4.52, 9.02, 2.53], [3.12, 3.83, 8.41], [6.23, 8.91, 0.06], [11.07, 8.23, 5.93], [9.47, 5.97, 7.14], [8.67, 4.01, 1.21], [5.04, 1.57, 2.76], [10.5, 0.29, 10.04], [3.97, 4.54, 5.94], [7.79, 2.03, 2.66], [0.22, 2.72, 3.83], [3.99, 10.79, 4.46]], "Ta": [[2.42, 5.9, 1.29], [4.42, 3.42, 9.96], [10.19, 4.63, 8.28], [2.99, 2.97, 6.53], [4.52, 8.89, 0.66], [7.97, 9.95, 0.47], [7.91, 4.46, 10.7], [0.48, 1.38, 9.07], [7.65, 3.16, 4.12], [0.78, 7.5, 4.68], [3.59, 2.87, 2.66], [9.84, 10.3, 8.63]], "Ti": [[5.03, 1.1, 4.76], [8.11, 5.52, 2.21], [5.09, 1.04, 0.6], [0.95, 2.7, 0.83], [8.2, 0.21, 5.8], [8.7, 1.86, 1.03]], "W": [[3.1, 11.09, 7.71], [7.0, 3.06, 7.23], [10.88, 3.92, 4.92], [4.07, 6.37, 5.72], [1.39, 9.09, 10.2], [2.49, 5.81, 8.79], [7.77, 8.68, 4.01], [4.01, 9.0, 4.33], [10.86, 7.68, 1.47], [7.66, 6.41, 6.75]]}}, "density": {"method": "The volume that VASP's r²SCAN+rVV10 gave after the learned potential's quench.", "known_error": "It was 4% from the measured density (root mean square) in 45 oxide glasses and dense films.", "g_per_cm3": 6.41}, "thermal_conductivity": {"method": "Calculated by the harmonic theory of Allen and Feldman, in r²SCAN+rVV10 without spin, by our plane-wave PAW DFT code. That relaxed the cell's atoms again at its volume, to 0.003 eV/Å, and found its force constants by perturbation theory, at 500 eV and Γ. They were interpolated to 4×4×4 wavevectors, with the long-ranged forces of the Born charges. A mode's diffusivity sums its couplings to the others by the heat flux, and we gave that sum's delta function a Gaussian's standard deviation of 1.1 meV, which is four spacings of the lower half of the modes. The modes have Bose–Einstein statistics, and the structure is frozen at every temperature. Anharmonicity, the long free paths of sound waves, any electrons' heat and a film's interfaces are left out.", "known_error": "It usually reads low, and it failed its check on films. For about 55 bulk oxide glasses at room temperature, it gave a median 0.8 of the measured value, and 0.65 to 1.1 for eight in ten. About a quarter of those were measured as diffusivities, which we multiplied by our own heat capacities. For 19 oxide and nitride films the median was 0.8 too, but that range was 0.5 to 1.6, and it predicted the changes between one laboratory's films no better than assuming none. In–Zn and In–Ga–Zn oxides read 0.45 to 0.75, and no oxide of Hf or Zr could be checked. Other temperatures are nearly unchecked, and the cold values can be much lower still, as Si₃N₄'s was at 100 K.", "at_300_k_w_per_m_k": 0.662, "along_x_y_and_z_at_300_k_w_per_m_k": [0.646, 0.634, 0.706], "by_temperature_w_per_m_k": {"100 K": 0.356, "150 K": 0.473, "200 K": 0.556, "250 K": 0.616, "300 K": 0.662, "400 K": 0.723, "500 K": 0.76, "600 K": 0.783}}, "dielectric_response": {"method": "Perturbation theory in r²SCAN+rVV10 by our DFT code, on a shifted 2×2×2 mesh, with the ions' part from the harmonic modes at Γ. One soft mode can dominate that part in a cell.", "known_error": "These weren't themselves checked against measurements. In 356 oxide cells both constants were a median 2% above those of a method in VASP, whose static constant erred by about 25% against measured oxides. That one was 1.6 to 1.8 times too high for five of nine films with much La or Zr, and only 0.4 to 0.6 of the four highest measured constants, those of Nb₂O₅, SrTa₂O₆, LaLuO₃ and a bismuth borate.", "electronic_dielectric_constant": 4.29, "static_dielectric_constant": 20.3, "mean_born_charges_e": {"O": -2.32, "Ta": 6.31, "Ti": 5.15, "W": 6.07}}, "run_times": ["r²SCAN+rVV10 relaxation, perturbation theory with a field and Allen–Feldman sums in our DFT code (100 atoms): 646 s on 16 vCPUs (AMD EPYC)."]}